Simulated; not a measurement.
{"title": "Ag dissolved in Nb₄N₃", "series": ["Ag in conducting nitrides, between the sites", "Ag in conducting nitrides, on a metal's site", "Ag in conducting nitrides, on a non-metal's site", "Guests in Nb₄N₃, between the sites", "Guests in Nb₄N₃, on the N site", "Guests in Nb₄N₃, on the Nb site"], "method": "Plane-wave PAW DFT in our DFT code, in a neutral periodic cell of the ideal crystal, of fixed size, at 0 K, with no zero-point energy or spin–orbit coupling. The learned potentials PET-MAD-S 1.6 and PET-OMat-S 1.0 proposed starting structures, and give none of the values. r²SCAN relaxed them with quicker settings: a 2×2×2 k-mesh, a smearing of 0.2 eV, coarser grids, larger cores for a host's late metals, and plane waves that fade out around 390 eV. r²SCAN's energies are single points at those structures, on a 6×6×6 mesh (interpolated from a coarser one) with that cutoff at 510 eV and a search for lower electronic and magnetic states, and are extrapolated from a smearing of 0.1 eV to none. PBEsol, RPBE and optB86b-vdW gave single points on the coarse mesh, with spin only where r²SCAN has moments and with those structures stretched to each one's own lattice, and take r²SCAN's correction for the mesh.", "definitions": "A solution energy is that of putting one guest atom in the crystal, and is positive where that costs energy. The guest comes from face-centred cubic Ag. A removed host atom goes to a reservoir at either of two limits. Each is where the host meets that pure element (body-centred cubic Nb; N₂ gas) or, if that comes first, where the other element's vacancies cost nothing. Each method has its own limits, which are named as in r²SCAN. These are outer bounds, which ignore antisites, the host's other compounds and any that the guest would form. A relaxation volume is by how much the defect would swell the crystal at a fixed shape (which the bulk modulus also assumes), from the cell's pressure. The strain energy is roughly what that swelling would take off the solution energy, and hasn't been taken off. A route's highest saddle includes the making of any vacancy, and so is its activation energy in equilibrium, along its easiest direction. Routes and sites that aren't listed aren't compared, and may be lower.", "known_errors": "These solution energies haven't been checked against measurements. Interstitials' barriers in compounds haven't been checked against measurements. In compounds, activation energies were on average 51% off the measured ones, and 9 of 10 were too high. That misses our mark for the values. In tests, a final mesh 1.6 times as dense moved 9 solution energies by 0.03 eV on average (0.9% of their size, and 0.06 eV at most). Cells of twice the size moved 15 solution energies by 0.05 eV on average (1.4% of their size, and 0.19 eV at most). VASP in our DFT code's place moved 9 solution energies by 0.01 eV on average (0.3% of their size, and 0.03 eV at most).", "doubts": ["Some of these results are doubtful; see the notes after them."], "host": {"name": "Nb₄N₃", "structure": "Nb₄N₃ type, which is rock salt with ordered vacancies on a quarter of the nitrogen sites", "space_group": "I4/mmm (139)", "r²SCAN lattice constants, Å": [4.396, 4.396, 8.615], "r²SCAN bulk modulus, GPa": 299, "supercell": "112 sites, at least 12.31 Å from their images", "formation energy, eV per atom": {"r²SCAN": -1.13, "PBEsol": -1.17, "RPBE": -0.84, "optB86b-vdW": -1.16}, "r²SCAN mean Bader charges, e": {"Nb": 1.36, "N": -1.82}, "r²SCAN chemical potentials, in eV from the pure elements'": {"Nb-rich (where N vacancies cost nothing)": {"Nb": -0.1, "N": -2.51}, "N-rich (where Nb vacancies cost nothing)": {"Nb": -1.73, "N": -0.34}}}, "sites": {"on the Nb site": {"solution energy, eV": {"against pure Nb": {"r²SCAN": 3.33, "PBEsol": 3.64, "RPBE": 3.28, "optB86b-vdW": 3.47}, "Nb-rich (where N vacancies cost nothing)": {"r²SCAN": 3.23, "PBEsol": 3.62, "RPBE": 3.2, "optB86b-vdW": 3.45}, "N-rich (where Nb vacancies cost nothing)": {"r²SCAN": 1.6, "PBEsol": 1.59, "RPBE": 1.83, "optB86b-vdW": 1.44}}, "agreement": "r²SCAN, PBEsol, RPBE and optB86b-vdW put its value against pure Nb from 3.28 to 3.64 eV, a spread of 11% of r²SCAN's value.", "in r²SCAN": {"guest's nearest atoms' distances, Å": {"N": [2.39, 2.39, 2.39, 2.39, 2.9], "Nb": [2.74, 2.74, 2.74, 2.74]}, "guest's Bader charge, e": 0.03, "guest's Bader volume, Å³": 15.2, "guest's moment, μB": 0.0, "relaxation volume, Å³": 3.2, "those distances in the perfect crystal, Å": {"N": [2.2, 2.2, 2.2, 2.2, 2.23]}, "guest's distance from the site, Å": 0.61, "largest move of a host atom, Å": 0.12, "strain energy of the fixed cell, eV": 0.01, "atoms around the guest (x y z from it, Å)": "N -2.28 0.00 0.71; N 0.00 -2.28 0.71; N 2.28 0.00 0.71; N 0.00 2.28 0.71; Nb 0.00 2.32 -1.47; Nb 2.32 0.00 -1.47; Nb -2.32 0.00 -1.47; Nb 0.00 -2.32 -1.47; N 0.00 0.00 2.90; Nb 2.18 -2.18 0.77; Nb -2.18 2.18 0.77; Nb 2.18 2.18 0.77; Nb -2.18 -2.18 0.77; N -2.20 2.20 -1.46; N 2.20 2.20 -1.46; N -2.20 -2.20 -1.46; N 2.20 -2.20 -1.46", "each Wyckoff site's energy over the lowest, with the quicker settings, eV": [["4c", 0.67], ["4e", 0.0]]}}, "on the N site": {"solution energy, eV": {"against pure N": {"r²SCAN": 8.65, "PBEsol": 8.7, "RPBE": 7.82, "optB86b-vdW": 8.52}, "Nb-rich (where N vacancies cost nothing)": {"r²SCAN": 6.13, "PBEsol": 5.99, "RPBE": 5.97, "optB86b-vdW": 5.84}, "N-rich (where Nb vacancies cost nothing)": {"r²SCAN": 8.3, "PBEsol": 8.7, "RPBE": 7.8, "optB86b-vdW": 8.52}}, "agreement": "r²SCAN, PBEsol, RPBE and optB86b-vdW put its value against pure N from 7.82 to 8.70 eV, a spread of 10% of r²SCAN's value.", "in r²SCAN": {"guest's nearest atoms' distances, Å": {"Nb": [2.47, 2.47, 2.48, 2.48, 2.5, 2.5], "N": [3.1, 3.1, 3.1, 3.1, 3.1, 3.1, 3.1, 3.1]}, "guest's Bader charge, e": -1.05, "guest's Bader volume, Å³": 17.0, "guest's moment, μB": 0.0, "relaxation volume, Å³": 16.3, "those distances in the perfect crystal, Å": {"Nb": [2.2, 2.2, 2.2, 2.2, 2.23, 2.23]}, "guest's distance from the site, Å": 0.0, "largest move of a host atom, Å": 0.28, "strain energy of the fixed cell, eV": 0.19, "atoms around the guest (x y z from it, Å)": "Nb 0.00 2.47 0.00; Nb -2.47 0.00 0.00; Nb 2.48 0.00 0.00; Nb 0.00 -2.48 0.00; Nb 0.00 0.00 2.50; Nb 0.00 0.00 -2.50; N 0.00 2.20 2.18; N -2.20 0.00 2.18; N 2.20 0.00 2.18; N 0.00 2.20 -2.18; N -2.20 0.00 -2.18; N 0.00 -2.21 2.18; N 2.20 0.00 -2.18; N 0.00 -2.21 -2.18", "each Wyckoff site's energy over the lowest, with the quicker settings, eV": [["2a", 0.0], ["4d", 0.51]]}}, "added, as an interstitial": {"solution energy, eV": {"r²SCAN": 6.01, "PBEsol": 5.63, "RPBE": 5.78, "optB86b-vdW": 5.56}, "agreement": "r²SCAN, PBEsol, RPBE and optB86b-vdW put it from 5.56 to 6.01 eV, a spread of 7% of r²SCAN's value.", "in r²SCAN": {"form": "The guest lies off the sites, 2.08 Å from the nearest.", "guest's nearest atoms' distances, Å": {"Nb": [2.44, 2.44, 2.49, 2.49, 2.49, 2.49], "N": [3.08, 3.08, 3.08, 3.08, 3.08, 3.08, 3.08, 3.08, 3.11, 3.11, 3.11, 3.12]}, "guest's Bader charge, e": -0.86, "guest's Bader volume, Å³": 16.3, "guest's moment, μB": 0.0, "relaxation volume, Å³": 16.6, "atoms around the guest (x y z from it, Å)": "Nb 0.00 0.01 2.44; Nb 0.00 -0.01 -2.44; Nb 2.49 0.00 0.00; Nb 0.00 2.49 0.00; Nb 0.00 -2.49 0.00; Nb -2.49 0.00 0.00; N 2.20 0.00 2.15; N 0.00 2.21 2.15; N 2.20 0.00 -2.15; N 0.00 -2.21 -2.15; N -2.21 0.00 2.15; N 0.00 -2.21 2.15; N 0.00 2.21 -2.15; N -2.21 0.00 -2.15; N 2.20 2.20 0.00; N 2.20 -2.20 0.00; N -2.20 2.20 0.00; N -2.20 -2.20 0.00", "strain energy of the fixed cell, eV": 0.19}}}, "compared": {"Nb-rich (where N vacancies cost nothing)": {"lowest of these sites": {"r²SCAN": "Nb site", "PBEsol": "Nb site", "RPBE": "Nb site", "optB86b-vdW": "Nb site"}, "each route's highest saddle over the guest on its lowest site, eV": {"as an interstitial": {"r²SCAN": 5.95, "PBEsol": 5.47, "RPBE": 5.66, "optB86b-vdW": 5.5}, "by Nb vacancies": {"r²SCAN": 4.69, "PBEsol": 4.86, "RPBE": 4.11, "optB86b-vdW": 4.78}}, "lowest of these routes": {"r²SCAN": "by Nb vacancies", "PBEsol": "by Nb vacancies", "RPBE": "by Nb vacancies", "optB86b-vdW": "by Nb vacancies"}}, "N-rich (where Nb vacancies cost nothing)": {"lowest of these sites": {"r²SCAN": "Nb site", "PBEsol": "Nb site", "RPBE": "Nb site", "optB86b-vdW": "Nb site"}, "each route's highest saddle over the guest on its lowest site, or in a pair with a vacancy where that lies lower, eV": {"as an interstitial": {"r²SCAN": 8.05, "PBEsol": 7.67, "RPBE": 7.43, "optB86b-vdW": 7.83}, "by Nb vacancies": {"r²SCAN": 3.54, "PBEsol": 2.99, "RPBE": 3.14, "optB86b-vdW": 3.09}}, "such a pair's depth under the lowest site, with its vacancy paid for and with no clusters, eV": {"on Nb sites": {"r²SCAN": 0.47, "PBEsol": 0.16, "RPBE": 0.4, "optB86b-vdW": 0.32}}, "lowest of these routes": {"r²SCAN": "by Nb vacancies", "PBEsol": "by Nb vacancies", "RPBE": "by Nb vacancies", "optB86b-vdW": "by Nb vacancies"}}}, "notes_on_the_results": {"doubts": ["The route by Nb vacancies has doubts, which its own record lists."]}, "run_times": ["r²SCAN relaxation of the perfect supercell, in our DFT code (112 atoms): 61 s on 16 vCPUs (AMD EPYC).", "r²SCAN single points at the full cutoff, on the fine mesh with a search for lower electronic states, and on the coarse mesh, in our DFT code, 3 runs (112 atoms): 877 to 4,360 s each on 16 vCPUs (AMD EPYC, Intel Xeon).", "single points in PBEsol, RPBE, optB86b-vdW, in our DFT code, 3 runs (112 atoms): 143 to 486 s each on 8 vCPUs (AMD EPYC, Intel Xeon).", "relaxations of a reference crystal or molecule in each functional, in our DFT code, 8 runs (1 to 7 atoms): 7 to 106 s each on 8 vCPUs (AMD EPYC).", "a search for single sites' forms with the learned potential PET-OMat-S 1.0, which only proposes structures, 2 runs (112 atoms): 125 to 139 s each on 4 vCPUs (Intel Xeon).", "r²SCAN relaxations of one site, in our DFT code, 2 runs (112 atoms): 182 to 189 s each on 8 vCPUs (AMD EPYC).", "a search for forms and paths with the learned potential PET-OMat-S 1.0, which only proposes structures, 2 runs (113 atoms): 793 to 1,012 s each on 8 vCPUs (AMD EPYC, Intel Xeon).", "a stretch of the search for the lowest path, which is many r²SCAN relaxations and elastic bands, in our DFT code, 8 runs (113 atoms): 108 to 3,473 s each on 16 vCPUs (AMD EPYC, Intel Xeon).", "a search for forms and paths with the learned potential PET-MAD-S 1.6, which only proposes structures (113 atoms): 1,304 s on 8 vCPUs (Intel Xeon).", "a stretch of the search for the lowest path, which is many r²SCAN relaxations and elastic bands, in our DFT code (113 atoms): 182 s on one H100.", "r²SCAN single points at the full cutoff, on the fine mesh with a search for lower electronic states, and on the coarse mesh, in our DFT code, 4 runs (113 atoms): 43 to 45 s each on one H100.", "single points in PBEsol, RPBE, optB86b-vdW, in our DFT code (113 atoms): 22 s on one H100.", "single points in HSE06, in our DFT code (113 atoms): 45 s on one H100."]}